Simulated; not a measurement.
{"formula": "BaAlGe", "space_group": "P-6m2", "property": "vacancy", "of": {"defect": "Al vacancy", "charge": 0}, "method": {"name": "r²SCAN supercell, relaxed in a fixed cell", "program": "dft", "known_error": "In 25 pure metals the vacancy's energy was 0.3 eV from the measured one on average and up to 1.1 eV off; no alloy or metallic compound was checked, and of magnetic compounds only two oxides, whose O vacancies were 0.3 and 0.9 eV too high."}, "notes": ["It is in a supercell of 54 atoms that repeats every 10.4 Å.", "Its cell was run without spin, so no moment was looked for.", "In the compound the chemical potential of Al is at most its element's, and wherever it is lower, the vacancy costs less by as much."], "structure": {"cell": {"a": 4.352, "c": 5.206}, "sites": [["Ba", "1a", 0, 0, 0], ["Al", "1d", "1/3", "2/3", 0.5], ["Ge", "1f", "2/3", "1/3", 0.5]], "relaxed_in": "r²SCAN", "starting_structure": "a calculated one from the Materials Project"}, "values": {"formation_energy_with_its_atom_put_in_its_element_eV": 0.83, "the_same_with_no_atom_moved_eV": 1.13, "element_as": "fcc Al (space group Fm-3m)", "change_of_net_moment_muB": null}, "ground_state": {"method": "r²SCAN", "program": "dft", "energy_above_hull_meV_per_atom": 0, "magnetic_order": "none"}, "notes_on_the_results": {"notes": ["Relaxing moves the nearest atoms: 3 Ge by 0.01 Å inwards.", "A learned potential (PET-OMat) gave DFT its first guess, and found no other low minimum by pushing the atoms around this vacancy."]}, "run_times": {"this_property": ["The learned potential PET-OMat, relaxations of a supercell with a vacancy (53 atoms, 1 defect position): 30 s on 16 vCPUs (Intel Xeon).", "r²SCAN relaxation in a fixed cell, 2 runs (12 k-points): 23 s (54 atoms, 4 steps) and 32 s (53 atoms, 5 steps) on 16 vCPUs (AMD EPYC).", "r²SCAN single point, 3 runs: from 5 s (3 atoms, 6×6×6 k-mesh) to 43 s (53 atoms, 12 k-points) on 4 vCPUs (AMD EPYC), summing to 60 s.", "r²SCAN single point (53 atoms, 150 k-points): 76 s on 16 vCPUs (AMD EPYC).", "Together these used 47 vCPU-minutes.", "Its runs, timed or not, include those on the perfect crystal, but not any shared ones behind its element's energy."]}}